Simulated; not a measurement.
{"formula": "AgMg2GaSe4", "space_group": "I-42m", "property": "infrared spectrum", "method": {"name": "r²SCAN+rVV10, from the harmonic vibrations at Γ and the Born charges, with the response to a field in r²SCAN", "program": "dft", "known_error": "In our tests of r²SCAN on 200 measured infrared and Raman lines of 41 crystals, half of the frequencies were within 1.6% and nine in ten within 7%, soft ones worst, but no intensity was compared with a measurement."}, "notes": ["By symmetry, the optical modes are 2A1 + 2B1, seen in Raman spectra alone; 4B2 + 6E, seen in both Raman and infrared spectra; and A2, seen in neither.", "The lines are at their harmonic, transverse frequencies. Stability away from Γ wasn't calculated. Only some are described one by one, mostly the strongest. Intensities are areas, averaged over directions and for a mole of the formula as it's written. A relative one has the largest as 100. Brackets give the direction of the field that is absorbed. Only the main shares of the kinetic energy are given. A line with no motion named may still stretch bonds.", "The remaining notes are on the crystal's structure and ground state.", "r²SCAN+rVV10 puts Cu's and Ag's filled d levels too high, so such a compound's gap is typically 0.6 to 1.1 eV too narrow, and can close."], "caution": "Some of these results are doubtful; see the notes after them.", "structure": {"cell": {"a": 5.985, "c": 11.283}, "sites": [["Ag", "2a", 0, 0, 0], ["Mg", "4d", 0, 0.5, 0.25], ["Ga", "2b", 0, 0, 0.5], ["Se", "8i", 0.2322, 0.2322, 0.3769]], "relaxed_in": "r²SCAN+rVV10", "starting_structure": "a calculated one, made by putting other elements into a structure from the Materials Project or the Crystallography Open Database and relaxing it with the learned potential PET-OMat"}, "values": {"infrared_active_lines": 10, "strongest_line_cm-1": 288, "its_intensity_km_per_mol": 488, "total_intensity_km_per_mol": 1790, "highest_polar_longitudinal_frequency_cm-1": 324, "lines": [{"frequency_cm-1": 44, "symmetry": "E (⊥ c)", "relative_intensity": 0, "raman_active": true, "kinetic_energy": "Se 47%, Ag 42%"}, {"frequency_cm-1": 142, "symmetry": "E (⊥ c)", "relative_intensity": 13, "raman_active": true, "kinetic_energy": "Se 60%, Ag 35%"}, {"frequency_cm-1": 149, "symmetry": "B2 (∥ c)", "relative_intensity": 13, "raman_active": true, "kinetic_energy": "Se 68%, Ag 18%"}, {"frequency_cm-1": 242, "symmetry": "E (⊥ c)", "relative_intensity": 70, "raman_active": true, "kinetic_energy": "Ga 56%, Se 43%", "motion": "stretches Ga–Se"}, {"frequency_cm-1": 246, "symmetry": "B2 (∥ c)", "relative_intensity": 31, "raman_active": true, "kinetic_energy": "Ga 54%, Se 46%", "motion": "stretches Ga–Se"}, {"frequency_cm-1": 285, "symmetry": "B2 (∥ c)", "relative_intensity": 83, "raman_active": true, "kinetic_energy": "Mg 89%", "motion": "stretches Mg–Se"}, {"frequency_cm-1": 287, "symmetry": "E (⊥ c)", "relative_intensity": 57, "raman_active": true, "kinetic_energy": "Mg 81%, Se 18%", "motion": "stretches Mg–Se"}, {"frequency_cm-1": 288, "symmetry": "E (⊥ c)", "relative_intensity": 100, "raman_active": true, "kinetic_energy": "Mg 82%, Se 18%", "motion": "stretches Mg–Se"}], "all_absorbing_lines_cm-1": [44, 54, 103, 142, 149, 242, 246, 285, 287, 288], "their_relative_intensities": [0, 0, 0, 13, 13, 70, 31, 83, 57, 100]}, "ground_state": {"method": "r²SCAN+rVV10", "program": "dft", "energy_above_hull_meV_per_atom": 17, "magnetic_order": "none"}, "notes_on_the_results": {"notes": ["The second strongest line, at 285 cm⁻¹, is 83% as strong as the strongest, so a small error could make them change places.", "The Born charges, as means over directions and each element's atoms, are 1.08 for Ag, 1.95 for Mg, 2.59 for Ga and −1.89 for Se."]}, "run_times": {"this_property": ["r²SCAN+rVV10 finite-difference Γ-point phonons with their ground state (8 atoms, 75 k-points): 1.8 min on 16 vCPUs (AMD EPYC).", "r²SCAN DFPT permittivity and Born charges with their ground state (8 atoms, 75 k-points, 144-point k-mesh for the field's response in a reduced basis): 5.5 min on 4 vCPUs (AMD EPYC).", "Together these used 51 vCPU-minutes."]}}